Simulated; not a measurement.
{"series": "F, at the vacancy that N253 leaves in a stack of Si₃N₄ on the polar faces of Al₀.₂₅Ga₀.₇₅N, and in stacks of the same bonding, by the channel's share of Al", "what_changes": "the channel's share of Al", "about": "These values are gathered from the members' own records, and the series may have further members that aren't given here. A pair of members is compared in the methods that have both. The methods disagree on it if two put it in opposite orders, each by more than any stated margin, and it's otherwise too close to tell if one is within that margin. Signs are counted likewise. A percentage is null where the mean size is within the margin. Agreement between methods doesn't show that they're right.", "quantities": [{"quantity": "the binding energy against the free atoms or radicals, in eV, with the Fermi level at mid-gap in the material that each member names", "methods_and_checks": [{"for": ["0%: a vacancy of N, with GaN"], "about": "Plane-wave PAW DFT, with waves that fade out about a cutoff of 510 eV and end at 561, the one k-point (¼, ¼, ¼) and 0.01 eV of Gaussian smearing. The meta-GGA r²SCAN and the screened hybrid HSE06 each relaxed all the atoms, at a fixed lattice. The learned potential PET-MAD proposed the forms. Each defect is in its lowest held charge, and a group such as OH is whole unless a note says otherwise. A layer's band edges are calculated apart, in the same functional on a k-mesh, and lined up by the potential at its inner atoms. They are the bulk material's, and lack a thin layer's confinement, though a monolayer's are those of the lone sheet. A crystal's have r²SCAN's shift from spin–orbit coupling, which nothing else has, and a glass's lie in the tails of its bands. Against 10 measured activation energies of H₂'s reaction with dangling bonds and of the H's loss, with zero-point terms, HSE06 was 0.35 eV off on average (16% of their size). That missed our marks, but beat predicting no change between like cases. The others' mean misses were: HISS 0.36 eV (17%), r²SCAN 0.39 eV (18%). At the Si and Ge of a channel, its barriers counted from H₂ in the gas were on average 0.33 eV too low (21%), and its energies to free an H atom 0.48 eV too high (18%). Some of the measured barriers count from H₂ dissolved in the oxide, which could move that first error by 0.1 eV (6%) either way. Those are all in Si, SiGe, SiC or SiO₂, and no other material's, passivant's or step's energy was checked. r²SCAN's anharmonic X–H stretches were on average 2.6% from 12 measured ones, some of them on free surfaces. That failed our check, as it did no better between like cases than predicting no change. Against 10 measured levels of dangling bonds at Si and SiC under SiO₂, HSE06 was 0.58 eV off on average (28% of the gap). That failed our check, as it did no better between like cases than predicting no change. On Si its +1/0 levels were on average 0.31 eV too low (28%), and its 0/−1 levels 0.13 eV too high (12%). On SiC those of a C adatom over a second-layer C, which may not be the measured centre, were 2.01 eV too high (62%). On the hollow site, which was tried afterwards, its +1/0 level was 0.43 eV too low (13%), and its 0/−1 level 0.92 eV too high (28%). Against 46 measured levels of main-group defects in bulk crystals, placed in the middle of such stacks' channels, HSE06 gave a value for 43, and was 0.13 eV off on average (7% of the gap). That missed our marks, but beat predicting no change between like cases. Against 24 measured levels of transition metals placed likewise, HSE06 was 0.18 eV off on average (13% of the gap). That passed our check. Against 9 measured levels in insulators, which are less surely assigned, HSE06 gave a value for 7, and was 0.54 eV off on average (8% of the insulator's calculated gap), mostly too low. That missed our marks, but beat predicting no change between like cases. Against 36 measured valence offsets at insulators, HSE06 was 0.73 eV off on average (36% of their size), mostly too low. That missed our marks, but beat predicting no change between like cases. HSE06's isotropic hyperfine couplings were a median of 22% from 9 measured ones. That missed our marks, but beat predicting no change between like cases. For Si₃N₄ on the polar faces of GaN, the HSE06 barrier for holes from amorphous Si₃N₄ into GaN, at its (0001) face, is 0.10 eV (23%) over the median of 4 laboratories' measurements, which span 1.6 eV. For Si₃N₄ on the polar faces of GaN, the HSE06 barrier for holes from GaN into amorphous Si₃N₄, at its (000-1) face, is 0.51 eV (11% of the latter layer's calculated gap) under the median of 2 laboratories' measurements. At the nitride's K centre (a dangling bond on Si with three N behind it), HSE06 had the neutral's spin on that Si, as measured, at 6 of 6 sites, and the measured negative U at 2 of 6 sites (with no value at 1). The mean of its two levels was 1.22 eV too low (27% of the gap). This is no independent check. "}, {"for": ["25%: a vacancy of N, with Al₀.₂₅Ga₀.₇₅N"], "about": "Plane-wave PAW DFT, with waves that fade out about a cutoff of 510 eV and end at 561, the one k-point (¼, ¼, ¼) and 0.01 eV of Gaussian smearing. The meta-GGA r²SCAN and the screened hybrid HSE06 each relaxed all the atoms, at a fixed lattice. The learned potential PET-MAD proposed the forms. Each defect is in its lowest held charge, and a group such as OH is whole unless a note says otherwise. A layer's band edges are calculated apart, in the same functional on a k-mesh, and lined up by the potential at its inner atoms. They are the bulk material's, and lack a thin layer's confinement, though a monolayer's are those of the lone sheet. A crystal's have r²SCAN's shift from spin–orbit coupling, which nothing else has, and a glass's lie in the tails of its bands. Against 10 measured activation energies of H₂'s reaction with dangling bonds and of the H's loss, with zero-point terms, HSE06 was 0.35 eV off on average (16% of their size). That missed our marks, but beat predicting no change between like cases. The others' mean misses were: HISS 0.36 eV (17%), r²SCAN 0.39 eV (18%). At the Si and Ge of a channel, its barriers counted from H₂ in the gas were on average 0.33 eV too low (21%), and its energies to free an H atom 0.48 eV too high (18%). Some of the measured barriers count from H₂ dissolved in the oxide, which could move that first error by 0.1 eV (6%) either way. Those are all in Si, SiGe, SiC or SiO₂, and no other material's, passivant's or step's energy was checked. r²SCAN's anharmonic X–H stretches were on average 2.6% from 12 measured ones, some of them on free surfaces. That failed our check, as it did no better between like cases than predicting no change. Against 10 measured levels of dangling bonds at Si and SiC under SiO₂, HSE06 was 0.58 eV off on average (28% of the gap). That failed our check, as it did no better between like cases than predicting no change. On Si its +1/0 levels were on average 0.31 eV too low (28%), and its 0/−1 levels 0.13 eV too high (12%). On SiC those of a C adatom over a second-layer C, which may not be the measured centre, were 2.01 eV too high (62%). On the hollow site, which was tried afterwards, its +1/0 level was 0.43 eV too low (13%), and its 0/−1 level 0.92 eV too high (28%). Against 46 measured levels of main-group defects in bulk crystals, placed in the middle of such stacks' channels, HSE06 gave a value for 43, and was 0.13 eV off on average (7% of the gap). That missed our marks, but beat predicting no change between like cases. Against 24 measured levels of transition metals placed likewise, HSE06 was 0.18 eV off on average (13% of the gap). That passed our check. Against 9 measured levels in insulators, which are less surely assigned, HSE06 gave a value for 7, and was 0.54 eV off on average (8% of the insulator's calculated gap), mostly too low. That missed our marks, but beat predicting no change between like cases. Against 36 measured valence offsets at insulators, HSE06 was 0.73 eV off on average (36% of their size), mostly too low. That missed our marks, but beat predicting no change between like cases. HSE06's isotropic hyperfine couplings were a median of 22% from 9 measured ones. That missed our marks, but beat predicting no change between like cases. For Si₃N₄ on the polar faces of Al₀.₂₅Ga₀.₇₅N, the HSE06 barrier for holes from Al₀.₂₅Ga₀.₇₅N into amorphous Si₃N₄, at its (0001) face, is 0.83 eV (19% of the latter layer's calculated gap) under one laboratory's measurement. For Si₃N₄ on the polar faces of Al₀.₂₅Ga₀.₇₅N, the HSE06 barrier for electrons from Al₀.₂₅Ga₀.₇₅N into amorphous Si₃N₄, at its (0001) face, is 0.70 eV (94%) over one laboratory's measurement. At the nitride's K centre (a dangling bond on Si with three N behind it), HSE06 had the neutral's spin on that Si, as measured, at 6 of 6 sites, and the measured negative U at 2 of 6 sites (with no value at 1). The mean of its two levels was 1.22 eV too low (27% of the gap). This is no independent check. "}], "members": [{"member": "0%: a vacancy of N, with GaN", "note": "At mid-gap HSE06 has the charge +1 when bare, and +2 with the passivant.", "HSE06": 5.5, "HISS": 5.72, "r²SCAN": 5.52}, {"member": "25%: a vacancy of N, with Al₀.₂₅Ga₀.₇₅N", "note": "At mid-gap HSE06 has the charge +1 when bare, and +2 with the passivant.", "HSE06": 5.4, "HISS": 5.62, "r²SCAN": 5.41}], "agreement": {"margin": 0.05, "all methods": {"on_each_member's_sign": {"agree": 2, "disagree": 0}, "on_each_pair's_order": {"agree": 1, "disagree": 0}}, "HISS against HSE06": {"on_each_member's_sign": {"agree": 2, "disagree": 0}, "on_each_pair's_order": {"agree": 1, "disagree": 0}, "mean_difference": 0.22, "mean_absolute_difference_as_percent_of_the_mean_size": 4.0, "mean_absolute_difference_in_changes_between_members_as_percent_of_their_mean_size": 0.0}, "r²SCAN against HSE06": {"on_each_member's_sign": {"agree": 2, "disagree": 0}, "on_each_pair's_order": {"agree": 1, "disagree": 0}, "mean_difference": 0.015, "mean_absolute_difference_as_percent_of_the_mean_size": 0.3, "mean_absolute_difference_in_changes_between_members_as_percent_of_their_mean_size": 10.0}}}, {"quantity": "the energy that passivation takes up, in eV, with atoms exchanged with their elements and the Fermi level at mid-gap in the material that each member names", "methods_and_checks": [{"for": ["0%: a vacancy of N, with GaN"], "about": "Plane-wave PAW DFT, with waves that fade out about a cutoff of 510 eV and end at 561, the one k-point (¼, ¼, ¼) and 0.01 eV of Gaussian smearing. The meta-GGA r²SCAN and the screened hybrid HSE06 each relaxed all the atoms, at a fixed lattice. The learned potential PET-MAD proposed the forms. Each defect is in its lowest held charge, and a group such as OH is whole unless a note says otherwise. A layer's band edges are calculated apart, in the same functional on a k-mesh, and lined up by the potential at its inner atoms. They are the bulk material's, and lack a thin layer's confinement, though a monolayer's are those of the lone sheet. A crystal's have r²SCAN's shift from spin–orbit coupling, which nothing else has, and a glass's lie in the tails of its bands. Against 10 measured activation energies of H₂'s reaction with dangling bonds and of the H's loss, with zero-point terms, HSE06 was 0.35 eV off on average (16% of their size). That missed our marks, but beat predicting no change between like cases. The others' mean misses were: HISS 0.36 eV (17%), r²SCAN 0.39 eV (18%). At the Si and Ge of a channel, its barriers counted from H₂ in the gas were on average 0.33 eV too low (21%), and its energies to free an H atom 0.48 eV too high (18%). Some of the measured barriers count from H₂ dissolved in the oxide, which could move that first error by 0.1 eV (6%) either way. Those are all in Si, SiGe, SiC or SiO₂, and no other material's, passivant's or step's energy was checked. r²SCAN's anharmonic X–H stretches were on average 2.6% from 12 measured ones, some of them on free surfaces. That failed our check, as it did no better between like cases than predicting no change. Against 10 measured levels of dangling bonds at Si and SiC under SiO₂, HSE06 was 0.58 eV off on average (28% of the gap). That failed our check, as it did no better between like cases than predicting no change. On Si its +1/0 levels were on average 0.31 eV too low (28%), and its 0/−1 levels 0.13 eV too high (12%). On SiC those of a C adatom over a second-layer C, which may not be the measured centre, were 2.01 eV too high (62%). On the hollow site, which was tried afterwards, its +1/0 level was 0.43 eV too low (13%), and its 0/−1 level 0.92 eV too high (28%). Against 46 measured levels of main-group defects in bulk crystals, placed in the middle of such stacks' channels, HSE06 gave a value for 43, and was 0.13 eV off on average (7% of the gap). That missed our marks, but beat predicting no change between like cases. Against 24 measured levels of transition metals placed likewise, HSE06 was 0.18 eV off on average (13% of the gap). That passed our check. Against 9 measured levels in insulators, which are less surely assigned, HSE06 gave a value for 7, and was 0.54 eV off on average (8% of the insulator's calculated gap), mostly too low. That missed our marks, but beat predicting no change between like cases. Against 36 measured valence offsets at insulators, HSE06 was 0.73 eV off on average (36% of their size), mostly too low. That missed our marks, but beat predicting no change between like cases. HSE06's isotropic hyperfine couplings were a median of 22% from 9 measured ones. That missed our marks, but beat predicting no change between like cases. For Si₃N₄ on the polar faces of GaN, the HSE06 barrier for holes from amorphous Si₃N₄ into GaN, at its (0001) face, is 0.10 eV (23%) over the median of 4 laboratories' measurements, which span 1.6 eV. For Si₃N₄ on the polar faces of GaN, the HSE06 barrier for holes from GaN into amorphous Si₃N₄, at its (000-1) face, is 0.51 eV (11% of the latter layer's calculated gap) under the median of 2 laboratories' measurements. At the nitride's K centre (a dangling bond on Si with three N behind it), HSE06 had the neutral's spin on that Si, as measured, at 6 of 6 sites, and the measured negative U at 2 of 6 sites (with no value at 1). The mean of its two levels was 1.22 eV too low (27% of the gap). This is no independent check. "}, {"for": ["25%: a vacancy of N, with Al₀.₂₅Ga₀.₇₅N"], "about": "Plane-wave PAW DFT, with waves that fade out about a cutoff of 510 eV and end at 561, the one k-point (¼, ¼, ¼) and 0.01 eV of Gaussian smearing. The meta-GGA r²SCAN and the screened hybrid HSE06 each relaxed all the atoms, at a fixed lattice. The learned potential PET-MAD proposed the forms. Each defect is in its lowest held charge, and a group such as OH is whole unless a note says otherwise. A layer's band edges are calculated apart, in the same functional on a k-mesh, and lined up by the potential at its inner atoms. They are the bulk material's, and lack a thin layer's confinement, though a monolayer's are those of the lone sheet. A crystal's have r²SCAN's shift from spin–orbit coupling, which nothing else has, and a glass's lie in the tails of its bands. Against 10 measured activation energies of H₂'s reaction with dangling bonds and of the H's loss, with zero-point terms, HSE06 was 0.35 eV off on average (16% of their size). That missed our marks, but beat predicting no change between like cases. The others' mean misses were: HISS 0.36 eV (17%), r²SCAN 0.39 eV (18%). At the Si and Ge of a channel, its barriers counted from H₂ in the gas were on average 0.33 eV too low (21%), and its energies to free an H atom 0.48 eV too high (18%). Some of the measured barriers count from H₂ dissolved in the oxide, which could move that first error by 0.1 eV (6%) either way. Those are all in Si, SiGe, SiC or SiO₂, and no other material's, passivant's or step's energy was checked. r²SCAN's anharmonic X–H stretches were on average 2.6% from 12 measured ones, some of them on free surfaces. That failed our check, as it did no better between like cases than predicting no change. Against 10 measured levels of dangling bonds at Si and SiC under SiO₂, HSE06 was 0.58 eV off on average (28% of the gap). That failed our check, as it did no better between like cases than predicting no change. On Si its +1/0 levels were on average 0.31 eV too low (28%), and its 0/−1 levels 0.13 eV too high (12%). On SiC those of a C adatom over a second-layer C, which may not be the measured centre, were 2.01 eV too high (62%). On the hollow site, which was tried afterwards, its +1/0 level was 0.43 eV too low (13%), and its 0/−1 level 0.92 eV too high (28%). Against 46 measured levels of main-group defects in bulk crystals, placed in the middle of such stacks' channels, HSE06 gave a value for 43, and was 0.13 eV off on average (7% of the gap). That missed our marks, but beat predicting no change between like cases. Against 24 measured levels of transition metals placed likewise, HSE06 was 0.18 eV off on average (13% of the gap). That passed our check. Against 9 measured levels in insulators, which are less surely assigned, HSE06 gave a value for 7, and was 0.54 eV off on average (8% of the insulator's calculated gap), mostly too low. That missed our marks, but beat predicting no change between like cases. Against 36 measured valence offsets at insulators, HSE06 was 0.73 eV off on average (36% of their size), mostly too low. That missed our marks, but beat predicting no change between like cases. HSE06's isotropic hyperfine couplings were a median of 22% from 9 measured ones. That missed our marks, but beat predicting no change between like cases. For Si₃N₄ on the polar faces of Al₀.₂₅Ga₀.₇₅N, the HSE06 barrier for holes from Al₀.₂₅Ga₀.₇₅N into amorphous Si₃N₄, at its (0001) face, is 0.83 eV (19% of the latter layer's calculated gap) under one laboratory's measurement. For Si₃N₄ on the polar faces of Al₀.₂₅Ga₀.₇₅N, the HSE06 barrier for electrons from Al₀.₂₅Ga₀.₇₅N into amorphous Si₃N₄, at its (0001) face, is 0.70 eV (94%) over one laboratory's measurement. At the nitride's K centre (a dangling bond on Si with three N behind it), HSE06 had the neutral's spin on that Si, as measured, at 6 of 6 sites, and the measured negative U at 2 of 6 sites (with no value at 1). The mean of its two levels was 1.22 eV too low (27% of the gap). This is no independent check. "}], "members": [{"member": "0%: a vacancy of N, with GaN", "note": "At mid-gap HSE06 has the charge +1 when bare, and +2 with the passivant.", "HSE06": -4.73, "HISS": -5.07, "r²SCAN": -4.66}, {"member": "25%: a vacancy of N, with Al₀.₂₅Ga₀.₇₅N", "note": "At mid-gap HSE06 has the charge +1 when bare, and +2 with the passivant.", "HSE06": -4.63, "HISS": -4.97, "r²SCAN": -4.56}], "agreement": {"margin": 0.05, "all methods": {"on_each_member's_sign": {"agree": 2, "disagree": 0}, "on_each_pair's_order": {"agree": 1, "disagree": 0}}, "HISS against HSE06": {"on_each_member's_sign": {"agree": 2, "disagree": 0}, "on_each_pair's_order": {"agree": 1, "disagree": 0}, "mean_difference": -0.34, "mean_absolute_difference_as_percent_of_the_mean_size": 7.3, "mean_absolute_difference_in_changes_between_members_as_percent_of_their_mean_size": 0.0}, "r²SCAN against HSE06": {"on_each_member's_sign": {"agree": 2, "disagree": 0}, "on_each_pair's_order": {"agree": 1, "disagree": 0}, "mean_difference": 0.07, "mean_absolute_difference_as_percent_of_the_mean_size": 1.5, "mean_absolute_difference_in_changes_between_members_as_percent_of_their_mean_size": 0.0}}}, {"quantity": "the level +2/+1 with the passivant, in eV over the valence edge of the material that each member names", "methods_and_checks": [{"for": ["0%: a vacancy of N, with GaN"], "about": "Plane-wave PAW DFT, with waves that fade out about a cutoff of 510 eV and end at 561, the one k-point (¼, ¼, ¼) and 0.01 eV of Gaussian smearing. The meta-GGA r²SCAN and the screened hybrid HSE06 each relaxed all the atoms, at a fixed lattice. The learned potential PET-MAD proposed the forms. Each defect is in its lowest held charge, and a group such as OH is whole unless a note says otherwise. A layer's band edges are calculated apart, in the same functional on a k-mesh, and lined up by the potential at its inner atoms. They are the bulk material's, and lack a thin layer's confinement, though a monolayer's are those of the lone sheet. A crystal's have r²SCAN's shift from spin–orbit coupling, which nothing else has, and a glass's lie in the tails of its bands. Against 10 measured activation energies of H₂'s reaction with dangling bonds and of the H's loss, with zero-point terms, HSE06 was 0.35 eV off on average (16% of their size). That missed our marks, but beat predicting no change between like cases. The others' mean misses were: HISS 0.36 eV (17%), r²SCAN 0.39 eV (18%). At the Si and Ge of a channel, its barriers counted from H₂ in the gas were on average 0.33 eV too low (21%), and its energies to free an H atom 0.48 eV too high (18%). Some of the measured barriers count from H₂ dissolved in the oxide, which could move that first error by 0.1 eV (6%) either way. Those are all in Si, SiGe, SiC or SiO₂, and no other material's, passivant's or step's energy was checked. r²SCAN's anharmonic X–H stretches were on average 2.6% from 12 measured ones, some of them on free surfaces. That failed our check, as it did no better between like cases than predicting no change. Against 10 measured levels of dangling bonds at Si and SiC under SiO₂, HSE06 was 0.58 eV off on average (28% of the gap). That failed our check, as it did no better between like cases than predicting no change. On Si its +1/0 levels were on average 0.31 eV too low (28%), and its 0/−1 levels 0.13 eV too high (12%). On SiC those of a C adatom over a second-layer C, which may not be the measured centre, were 2.01 eV too high (62%). On the hollow site, which was tried afterwards, its +1/0 level was 0.43 eV too low (13%), and its 0/−1 level 0.92 eV too high (28%). Against 46 measured levels of main-group defects in bulk crystals, placed in the middle of such stacks' channels, HSE06 gave a value for 43, and was 0.13 eV off on average (7% of the gap). That missed our marks, but beat predicting no change between like cases. Against 24 measured levels of transition metals placed likewise, HSE06 was 0.18 eV off on average (13% of the gap). That passed our check. Against 9 measured levels in insulators, which are less surely assigned, HSE06 gave a value for 7, and was 0.54 eV off on average (8% of the insulator's calculated gap), mostly too low. That missed our marks, but beat predicting no change between like cases. Against 36 measured valence offsets at insulators, HSE06 was 0.73 eV off on average (36% of their size), mostly too low. That missed our marks, but beat predicting no change between like cases. HSE06's isotropic hyperfine couplings were a median of 22% from 9 measured ones. That missed our marks, but beat predicting no change between like cases. For Si₃N₄ on the polar faces of GaN, the HSE06 barrier for holes from amorphous Si₃N₄ into GaN, at its (0001) face, is 0.10 eV (23%) over the median of 4 laboratories' measurements, which span 1.6 eV. For Si₃N₄ on the polar faces of GaN, the HSE06 barrier for holes from GaN into amorphous Si₃N₄, at its (000-1) face, is 0.51 eV (11% of the latter layer's calculated gap) under the median of 2 laboratories' measurements. At the nitride's K centre (a dangling bond on Si with three N behind it), HSE06 had the neutral's spin on that Si, as measured, at 6 of 6 sites, and the measured negative U at 2 of 6 sites (with no value at 1). The mean of its two levels was 1.22 eV too low (27% of the gap). This is no independent check. "}, {"for": ["25%: a vacancy of N, with Al₀.₂₅Ga₀.₇₅N"], "about": "Plane-wave PAW DFT, with waves that fade out about a cutoff of 510 eV and end at 561, the one k-point (¼, ¼, ¼) and 0.01 eV of Gaussian smearing. The meta-GGA r²SCAN and the screened hybrid HSE06 each relaxed all the atoms, at a fixed lattice. The learned potential PET-MAD proposed the forms. Each defect is in its lowest held charge, and a group such as OH is whole unless a note says otherwise. A layer's band edges are calculated apart, in the same functional on a k-mesh, and lined up by the potential at its inner atoms. They are the bulk material's, and lack a thin layer's confinement, though a monolayer's are those of the lone sheet. A crystal's have r²SCAN's shift from spin–orbit coupling, which nothing else has, and a glass's lie in the tails of its bands. Against 10 measured activation energies of H₂'s reaction with dangling bonds and of the H's loss, with zero-point terms, HSE06 was 0.35 eV off on average (16% of their size). That missed our marks, but beat predicting no change between like cases. The others' mean misses were: HISS 0.36 eV (17%), r²SCAN 0.39 eV (18%). At the Si and Ge of a channel, its barriers counted from H₂ in the gas were on average 0.33 eV too low (21%), and its energies to free an H atom 0.48 eV too high (18%). Some of the measured barriers count from H₂ dissolved in the oxide, which could move that first error by 0.1 eV (6%) either way. Those are all in Si, SiGe, SiC or SiO₂, and no other material's, passivant's or step's energy was checked. r²SCAN's anharmonic X–H stretches were on average 2.6% from 12 measured ones, some of them on free surfaces. That failed our check, as it did no better between like cases than predicting no change. Against 10 measured levels of dangling bonds at Si and SiC under SiO₂, HSE06 was 0.58 eV off on average (28% of the gap). That failed our check, as it did no better between like cases than predicting no change. On Si its +1/0 levels were on average 0.31 eV too low (28%), and its 0/−1 levels 0.13 eV too high (12%). On SiC those of a C adatom over a second-layer C, which may not be the measured centre, were 2.01 eV too high (62%). On the hollow site, which was tried afterwards, its +1/0 level was 0.43 eV too low (13%), and its 0/−1 level 0.92 eV too high (28%). Against 46 measured levels of main-group defects in bulk crystals, placed in the middle of such stacks' channels, HSE06 gave a value for 43, and was 0.13 eV off on average (7% of the gap). That missed our marks, but beat predicting no change between like cases. Against 24 measured levels of transition metals placed likewise, HSE06 was 0.18 eV off on average (13% of the gap). That passed our check. Against 9 measured levels in insulators, which are less surely assigned, HSE06 gave a value for 7, and was 0.54 eV off on average (8% of the insulator's calculated gap), mostly too low. That missed our marks, but beat predicting no change between like cases. Against 36 measured valence offsets at insulators, HSE06 was 0.73 eV off on average (36% of their size), mostly too low. That missed our marks, but beat predicting no change between like cases. HSE06's isotropic hyperfine couplings were a median of 22% from 9 measured ones. That missed our marks, but beat predicting no change between like cases. For Si₃N₄ on the polar faces of Al₀.₂₅Ga₀.₇₅N, the HSE06 barrier for holes from Al₀.₂₅Ga₀.₇₅N into amorphous Si₃N₄, at its (0001) face, is 0.83 eV (19% of the latter layer's calculated gap) under one laboratory's measurement. For Si₃N₄ on the polar faces of Al₀.₂₅Ga₀.₇₅N, the HSE06 barrier for electrons from Al₀.₂₅Ga₀.₇₅N into amorphous Si₃N₄, at its (0001) face, is 0.70 eV (94%) over one laboratory's measurement. At the nitride's K centre (a dangling bond on Si with three N behind it), HSE06 had the neutral's spin on that Si, as measured, at 6 of 6 sites, and the measured negative U at 2 of 6 sites (with no value at 1). The mean of its two levels was 1.22 eV too low (27% of the gap). This is no independent check. "}], "members": [{"member": "0%: a vacancy of N, with GaN", "note": "In HSE06 these two charges are never the lowest together.", "HSE06": 2.61, "HISS": 2.92, "TASK": 2.38, "r²SCAN": 1.96}, {"member": "25%: a vacancy of N, with Al₀.₂₅Ga₀.₇₅N", "note": "In HSE06 these two charges are never the lowest together.", "HSE06": 2.82, "HISS": 3.15, "TASK": 2.59, "r²SCAN": 2.16}], "agreement": {"margin": 0.05, "HISS against HSE06": {"on_each_member's_sign": {"agree": 2, "disagree": 0}, "on_each_pair's_order": {"agree": 1, "disagree": 0}, "mean_difference": 0.32, "mean_absolute_difference_as_percent_of_the_mean_size": 11.8, "mean_absolute_difference_in_changes_between_members_as_percent_of_their_mean_size": 9.5}, "TASK against HSE06": {"on_each_member's_sign": {"agree": 2, "disagree": 0}, "on_each_pair's_order": {"agree": 1, "disagree": 0}, "mean_difference": -0.23, "mean_absolute_difference_as_percent_of_the_mean_size": 8.5, "mean_absolute_difference_in_changes_between_members_as_percent_of_their_mean_size": 0.0}, "r²SCAN against HSE06": {"on_each_member's_sign": {"agree": 2, "disagree": 0}, "on_each_pair's_order": {"agree": 1, "disagree": 0}, "mean_difference": -0.655, "mean_absolute_difference_as_percent_of_the_mean_size": 24.1, "mean_absolute_difference_in_changes_between_members_as_percent_of_their_mean_size": 4.8}}}, {"quantity": "the level +2/0 with the passivant, in eV over the valence edge of the material that each member names", "methods_and_checks": [{"for": ["0%: a vacancy of N, with GaN"], "about": "Plane-wave PAW DFT, with waves that fade out about a cutoff of 510 eV and end at 561, the one k-point (¼, ¼, ¼) and 0.01 eV of Gaussian smearing. The meta-GGA r²SCAN and the screened hybrid HSE06 each relaxed all the atoms, at a fixed lattice. The learned potential PET-MAD proposed the forms. Each defect is in its lowest held charge, and a group such as OH is whole unless a note says otherwise. A layer's band edges are calculated apart, in the same functional on a k-mesh, and lined up by the potential at its inner atoms. They are the bulk material's, and lack a thin layer's confinement, though a monolayer's are those of the lone sheet. A crystal's have r²SCAN's shift from spin–orbit coupling, which nothing else has, and a glass's lie in the tails of its bands. Against 10 measured activation energies of H₂'s reaction with dangling bonds and of the H's loss, with zero-point terms, HSE06 was 0.35 eV off on average (16% of their size). That missed our marks, but beat predicting no change between like cases. The others' mean misses were: HISS 0.36 eV (17%), r²SCAN 0.39 eV (18%). At the Si and Ge of a channel, its barriers counted from H₂ in the gas were on average 0.33 eV too low (21%), and its energies to free an H atom 0.48 eV too high (18%). Some of the measured barriers count from H₂ dissolved in the oxide, which could move that first error by 0.1 eV (6%) either way. Those are all in Si, SiGe, SiC or SiO₂, and no other material's, passivant's or step's energy was checked. r²SCAN's anharmonic X–H stretches were on average 2.6% from 12 measured ones, some of them on free surfaces. That failed our check, as it did no better between like cases than predicting no change. Against 10 measured levels of dangling bonds at Si and SiC under SiO₂, HSE06 was 0.58 eV off on average (28% of the gap). That failed our check, as it did no better between like cases than predicting no change. On Si its +1/0 levels were on average 0.31 eV too low (28%), and its 0/−1 levels 0.13 eV too high (12%). On SiC those of a C adatom over a second-layer C, which may not be the measured centre, were 2.01 eV too high (62%). On the hollow site, which was tried afterwards, its +1/0 level was 0.43 eV too low (13%), and its 0/−1 level 0.92 eV too high (28%). Against 46 measured levels of main-group defects in bulk crystals, placed in the middle of such stacks' channels, HSE06 gave a value for 43, and was 0.13 eV off on average (7% of the gap). That missed our marks, but beat predicting no change between like cases. Against 24 measured levels of transition metals placed likewise, HSE06 was 0.18 eV off on average (13% of the gap). That passed our check. Against 9 measured levels in insulators, which are less surely assigned, HSE06 gave a value for 7, and was 0.54 eV off on average (8% of the insulator's calculated gap), mostly too low. That missed our marks, but beat predicting no change between like cases. Against 36 measured valence offsets at insulators, HSE06 was 0.73 eV off on average (36% of their size), mostly too low. That missed our marks, but beat predicting no change between like cases. HSE06's isotropic hyperfine couplings were a median of 22% from 9 measured ones. That missed our marks, but beat predicting no change between like cases. For Si₃N₄ on the polar faces of GaN, the HSE06 barrier for holes from amorphous Si₃N₄ into GaN, at its (0001) face, is 0.10 eV (23%) over the median of 4 laboratories' measurements, which span 1.6 eV. For Si₃N₄ on the polar faces of GaN, the HSE06 barrier for holes from GaN into amorphous Si₃N₄, at its (000-1) face, is 0.51 eV (11% of the latter layer's calculated gap) under the median of 2 laboratories' measurements. At the nitride's K centre (a dangling bond on Si with three N behind it), HSE06 had the neutral's spin on that Si, as measured, at 6 of 6 sites, and the measured negative U at 2 of 6 sites (with no value at 1). The mean of its two levels was 1.22 eV too low (27% of the gap). This is no independent check. "}, {"for": ["25%: a vacancy of N, with Al₀.₂₅Ga₀.₇₅N"], "about": "Plane-wave PAW DFT, with waves that fade out about a cutoff of 510 eV and end at 561, the one k-point (¼, ¼, ¼) and 0.01 eV of Gaussian smearing. The meta-GGA r²SCAN and the screened hybrid HSE06 each relaxed all the atoms, at a fixed lattice. The learned potential PET-MAD proposed the forms. Each defect is in its lowest held charge, and a group such as OH is whole unless a note says otherwise. A layer's band edges are calculated apart, in the same functional on a k-mesh, and lined up by the potential at its inner atoms. They are the bulk material's, and lack a thin layer's confinement, though a monolayer's are those of the lone sheet. A crystal's have r²SCAN's shift from spin–orbit coupling, which nothing else has, and a glass's lie in the tails of its bands. Against 10 measured activation energies of H₂'s reaction with dangling bonds and of the H's loss, with zero-point terms, HSE06 was 0.35 eV off on average (16% of their size). That missed our marks, but beat predicting no change between like cases. The others' mean misses were: HISS 0.36 eV (17%), r²SCAN 0.39 eV (18%). At the Si and Ge of a channel, its barriers counted from H₂ in the gas were on average 0.33 eV too low (21%), and its energies to free an H atom 0.48 eV too high (18%). Some of the measured barriers count from H₂ dissolved in the oxide, which could move that first error by 0.1 eV (6%) either way. Those are all in Si, SiGe, SiC or SiO₂, and no other material's, passivant's or step's energy was checked. r²SCAN's anharmonic X–H stretches were on average 2.6% from 12 measured ones, some of them on free surfaces. That failed our check, as it did no better between like cases than predicting no change. Against 10 measured levels of dangling bonds at Si and SiC under SiO₂, HSE06 was 0.58 eV off on average (28% of the gap). That failed our check, as it did no better between like cases than predicting no change. On Si its +1/0 levels were on average 0.31 eV too low (28%), and its 0/−1 levels 0.13 eV too high (12%). On SiC those of a C adatom over a second-layer C, which may not be the measured centre, were 2.01 eV too high (62%). On the hollow site, which was tried afterwards, its +1/0 level was 0.43 eV too low (13%), and its 0/−1 level 0.92 eV too high (28%). Against 46 measured levels of main-group defects in bulk crystals, placed in the middle of such stacks' channels, HSE06 gave a value for 43, and was 0.13 eV off on average (7% of the gap). That missed our marks, but beat predicting no change between like cases. Against 24 measured levels of transition metals placed likewise, HSE06 was 0.18 eV off on average (13% of the gap). That passed our check. Against 9 measured levels in insulators, which are less surely assigned, HSE06 gave a value for 7, and was 0.54 eV off on average (8% of the insulator's calculated gap), mostly too low. That missed our marks, but beat predicting no change between like cases. Against 36 measured valence offsets at insulators, HSE06 was 0.73 eV off on average (36% of their size), mostly too low. That missed our marks, but beat predicting no change between like cases. HSE06's isotropic hyperfine couplings were a median of 22% from 9 measured ones. That missed our marks, but beat predicting no change between like cases. For Si₃N₄ on the polar faces of Al₀.₂₅Ga₀.₇₅N, the HSE06 barrier for holes from Al₀.₂₅Ga₀.₇₅N into amorphous Si₃N₄, at its (0001) face, is 0.83 eV (19% of the latter layer's calculated gap) under one laboratory's measurement. For Si₃N₄ on the polar faces of Al₀.₂₅Ga₀.₇₅N, the HSE06 barrier for electrons from Al₀.₂₅Ga₀.₇₅N into amorphous Si₃N₄, at its (0001) face, is 0.70 eV (94%) over one laboratory's measurement. At the nitride's K centre (a dangling bond on Si with three N behind it), HSE06 had the neutral's spin on that Si, as measured, at 6 of 6 sites, and the measured negative U at 2 of 6 sites (with no value at 1). The mean of its two levels was 1.22 eV too low (27% of the gap). This is no independent check. "}], "members": [{"member": "0%: a vacancy of N, with GaN", "HSE06": 2.31, "HISS": 2.76, "TASK": 1.98, "r²SCAN": 1.71}, {"member": "25%: a vacancy of N, with Al₀.₂₅Ga₀.₇₅N", "HSE06": 2.48, "HISS": 2.93, "TASK": 2.2, "r²SCAN": 1.9}], "agreement": {"margin": 0.05, "HISS against HSE06": {"on_each_member's_sign": {"agree": 2, "disagree": 0}, "on_each_pair's_order": {"agree": 1, "disagree": 0}, "mean_difference": 0.45, "mean_absolute_difference_as_percent_of_the_mean_size": 18.8, "mean_absolute_difference_in_changes_between_members_as_percent_of_their_mean_size": 0.0}, "TASK against HSE06": {"on_each_member's_sign": {"agree": 2, "disagree": 0}, "on_each_pair's_order": {"agree": 1, "disagree": 0}, "mean_difference": -0.305, "mean_absolute_difference_as_percent_of_the_mean_size": 12.7, "mean_absolute_difference_in_changes_between_members_as_percent_of_their_mean_size": 29.4}, "r²SCAN against HSE06": {"on_each_member's_sign": {"agree": 2, "disagree": 0}, "on_each_pair's_order": {"agree": 1, "disagree": 0}, "mean_difference": -0.59, "mean_absolute_difference_as_percent_of_the_mean_size": 24.6, "mean_absolute_difference_in_changes_between_members_as_percent_of_their_mean_size": 11.8}}}, {"quantity": "the level +1/0 with the passivant, in eV over the valence edge of the material that each member names", "methods_and_checks": [{"for": ["0%: a vacancy of N, with GaN"], "about": "Plane-wave PAW DFT, with waves that fade out about a cutoff of 510 eV and end at 561, the one k-point (¼, ¼, ¼) and 0.01 eV of Gaussian smearing. The meta-GGA r²SCAN and the screened hybrid HSE06 each relaxed all the atoms, at a fixed lattice. The learned potential PET-MAD proposed the forms. Each defect is in its lowest held charge, and a group such as OH is whole unless a note says otherwise. A layer's band edges are calculated apart, in the same functional on a k-mesh, and lined up by the potential at its inner atoms. They are the bulk material's, and lack a thin layer's confinement, though a monolayer's are those of the lone sheet. A crystal's have r²SCAN's shift from spin–orbit coupling, which nothing else has, and a glass's lie in the tails of its bands. Against 10 measured activation energies of H₂'s reaction with dangling bonds and of the H's loss, with zero-point terms, HSE06 was 0.35 eV off on average (16% of their size). That missed our marks, but beat predicting no change between like cases. The others' mean misses were: HISS 0.36 eV (17%), r²SCAN 0.39 eV (18%). At the Si and Ge of a channel, its barriers counted from H₂ in the gas were on average 0.33 eV too low (21%), and its energies to free an H atom 0.48 eV too high (18%). Some of the measured barriers count from H₂ dissolved in the oxide, which could move that first error by 0.1 eV (6%) either way. Those are all in Si, SiGe, SiC or SiO₂, and no other material's, passivant's or step's energy was checked. r²SCAN's anharmonic X–H stretches were on average 2.6% from 12 measured ones, some of them on free surfaces. That failed our check, as it did no better between like cases than predicting no change. Against 10 measured levels of dangling bonds at Si and SiC under SiO₂, HSE06 was 0.58 eV off on average (28% of the gap). That failed our check, as it did no better between like cases than predicting no change. On Si its +1/0 levels were on average 0.31 eV too low (28%), and its 0/−1 levels 0.13 eV too high (12%). On SiC those of a C adatom over a second-layer C, which may not be the measured centre, were 2.01 eV too high (62%). On the hollow site, which was tried afterwards, its +1/0 level was 0.43 eV too low (13%), and its 0/−1 level 0.92 eV too high (28%). Against 46 measured levels of main-group defects in bulk crystals, placed in the middle of such stacks' channels, HSE06 gave a value for 43, and was 0.13 eV off on average (7% of the gap). That missed our marks, but beat predicting no change between like cases. Against 24 measured levels of transition metals placed likewise, HSE06 was 0.18 eV off on average (13% of the gap). That passed our check. Against 9 measured levels in insulators, which are less surely assigned, HSE06 gave a value for 7, and was 0.54 eV off on average (8% of the insulator's calculated gap), mostly too low. That missed our marks, but beat predicting no change between like cases. Against 36 measured valence offsets at insulators, HSE06 was 0.73 eV off on average (36% of their size), mostly too low. That missed our marks, but beat predicting no change between like cases. HSE06's isotropic hyperfine couplings were a median of 22% from 9 measured ones. That missed our marks, but beat predicting no change between like cases. For Si₃N₄ on the polar faces of GaN, the HSE06 barrier for holes from amorphous Si₃N₄ into GaN, at its (0001) face, is 0.10 eV (23%) over the median of 4 laboratories' measurements, which span 1.6 eV. For Si₃N₄ on the polar faces of GaN, the HSE06 barrier for holes from GaN into amorphous Si₃N₄, at its (000-1) face, is 0.51 eV (11% of the latter layer's calculated gap) under the median of 2 laboratories' measurements. At the nitride's K centre (a dangling bond on Si with three N behind it), HSE06 had the neutral's spin on that Si, as measured, at 6 of 6 sites, and the measured negative U at 2 of 6 sites (with no value at 1). The mean of its two levels was 1.22 eV too low (27% of the gap). This is no independent check. "}, {"for": ["25%: a vacancy of N, with Al₀.₂₅Ga₀.₇₅N"], "about": "Plane-wave PAW DFT, with waves that fade out about a cutoff of 510 eV and end at 561, the one k-point (¼, ¼, ¼) and 0.01 eV of Gaussian smearing. The meta-GGA r²SCAN and the screened hybrid HSE06 each relaxed all the atoms, at a fixed lattice. The learned potential PET-MAD proposed the forms. Each defect is in its lowest held charge, and a group such as OH is whole unless a note says otherwise. A layer's band edges are calculated apart, in the same functional on a k-mesh, and lined up by the potential at its inner atoms. They are the bulk material's, and lack a thin layer's confinement, though a monolayer's are those of the lone sheet. A crystal's have r²SCAN's shift from spin–orbit coupling, which nothing else has, and a glass's lie in the tails of its bands. Against 10 measured activation energies of H₂'s reaction with dangling bonds and of the H's loss, with zero-point terms, HSE06 was 0.35 eV off on average (16% of their size). That missed our marks, but beat predicting no change between like cases. The others' mean misses were: HISS 0.36 eV (17%), r²SCAN 0.39 eV (18%). At the Si and Ge of a channel, its barriers counted from H₂ in the gas were on average 0.33 eV too low (21%), and its energies to free an H atom 0.48 eV too high (18%). Some of the measured barriers count from H₂ dissolved in the oxide, which could move that first error by 0.1 eV (6%) either way. Those are all in Si, SiGe, SiC or SiO₂, and no other material's, passivant's or step's energy was checked. r²SCAN's anharmonic X–H stretches were on average 2.6% from 12 measured ones, some of them on free surfaces. That failed our check, as it did no better between like cases than predicting no change. Against 10 measured levels of dangling bonds at Si and SiC under SiO₂, HSE06 was 0.58 eV off on average (28% of the gap). That failed our check, as it did no better between like cases than predicting no change. On Si its +1/0 levels were on average 0.31 eV too low (28%), and its 0/−1 levels 0.13 eV too high (12%). On SiC those of a C adatom over a second-layer C, which may not be the measured centre, were 2.01 eV too high (62%). On the hollow site, which was tried afterwards, its +1/0 level was 0.43 eV too low (13%), and its 0/−1 level 0.92 eV too high (28%). Against 46 measured levels of main-group defects in bulk crystals, placed in the middle of such stacks' channels, HSE06 gave a value for 43, and was 0.13 eV off on average (7% of the gap). That missed our marks, but beat predicting no change between like cases. Against 24 measured levels of transition metals placed likewise, HSE06 was 0.18 eV off on average (13% of the gap). That passed our check. Against 9 measured levels in insulators, which are less surely assigned, HSE06 gave a value for 7, and was 0.54 eV off on average (8% of the insulator's calculated gap), mostly too low. That missed our marks, but beat predicting no change between like cases. Against 36 measured valence offsets at insulators, HSE06 was 0.73 eV off on average (36% of their size), mostly too low. That missed our marks, but beat predicting no change between like cases. HSE06's isotropic hyperfine couplings were a median of 22% from 9 measured ones. That missed our marks, but beat predicting no change between like cases. For Si₃N₄ on the polar faces of Al₀.₂₅Ga₀.₇₅N, the HSE06 barrier for holes from Al₀.₂₅Ga₀.₇₅N into amorphous Si₃N₄, at its (0001) face, is 0.83 eV (19% of the latter layer's calculated gap) under one laboratory's measurement. For Si₃N₄ on the polar faces of Al₀.₂₅Ga₀.₇₅N, the HSE06 barrier for electrons from Al₀.₂₅Ga₀.₇₅N into amorphous Si₃N₄, at its (0001) face, is 0.70 eV (94%) over one laboratory's measurement. At the nitride's K centre (a dangling bond on Si with three N behind it), HSE06 had the neutral's spin on that Si, as measured, at 6 of 6 sites, and the measured negative U at 2 of 6 sites (with no value at 1). The mean of its two levels was 1.22 eV too low (27% of the gap). This is no independent check. "}], "members": [{"member": "0%: a vacancy of N, with GaN", "note": "In HSE06 these two charges are never the lowest together.", "HSE06": 2.01, "HISS": 2.59, "TASK": 1.59, "r²SCAN": 1.46}, {"member": "25%: a vacancy of N, with Al₀.₂₅Ga₀.₇₅N", "note": "In HSE06 these two charges are never the lowest together.", "HSE06": 2.15, "HISS": 2.71, "TASK": 1.8, "r²SCAN": 1.65}], "agreement": {"margin": 0.05, "HISS against HSE06": {"on_each_member's_sign": {"agree": 2, "disagree": 0}, "on_each_pair's_order": {"agree": 1, "disagree": 0}, "mean_difference": 0.57, "mean_absolute_difference_as_percent_of_the_mean_size": 27.4, "mean_absolute_difference_in_changes_between_members_as_percent_of_their_mean_size": 14.3}, "TASK against HSE06": {"on_each_member's_sign": {"agree": 2, "disagree": 0}, "on_each_pair's_order": {"agree": 1, "disagree": 0}, "mean_difference": -0.385, "mean_absolute_difference_as_percent_of_the_mean_size": 18.5, "mean_absolute_difference_in_changes_between_members_as_percent_of_their_mean_size": 50.0}, "r²SCAN against HSE06": {"on_each_member's_sign": {"agree": 2, "disagree": 0}, "on_each_pair's_order": {"agree": 1, "disagree": 0}, "mean_difference": -0.525, "mean_absolute_difference_as_percent_of_the_mean_size": 25.2, "mean_absolute_difference_in_changes_between_members_as_percent_of_their_mean_size": 35.7}}}]}